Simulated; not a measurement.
{"series": "Sb in place of the Si on the dangling bonds in a stack of Al₂O₃ on Si(001)", "what_changes": "the site", "about": "These values are gathered from the members' own records, and the series may have further members that aren't given here. A pair of members is compared in the methods that have both. The methods disagree on it if two put it in opposite orders, each by more than any stated margin, and it's otherwise too close to tell if one is within that margin. Signs are counted likewise. A percentage is null where the mean size is within the margin. Agreement between methods doesn't show that they're right.", "quantities": [{"quantity": "the energy that passivation takes up, in eV, with atoms exchanged with their elements and the Fermi level at mid-gap in Si", "methods_and_checks": ["Plane-wave PAW DFT, with waves that fade out about a cutoff of 510 eV and end at 561, the one k-point (¼, ¼, ¼) and 0.01 eV of Gaussian smearing. The meta-GGA r²SCAN and the screened hybrid HSE06 each relaxed all the atoms, at a fixed lattice. The learned potential PET-MAD proposed the forms. Each defect is in its lowest held charge, and a group such as OH is whole unless a note says otherwise. A layer's band edges are calculated apart, in the same functional on a k-mesh, and lined up by the potential at its inner atoms. They are the bulk material's, and lack a thin layer's confinement, though a monolayer's are those of the lone sheet. A crystal's have r²SCAN's shift from spin–orbit coupling, which nothing else has, and a glass's lie in the tails of its bands. Against 10 measured activation energies of H₂'s reaction with dangling bonds and of the H's loss, with zero-point terms, HSE06 was 0.35 eV off on average (16% of their size). That missed our marks, but beat predicting no change between like cases. The others' mean misses were: HISS 0.36 eV (17%), r²SCAN 0.39 eV (18%). At the Si and Ge of a channel, its barriers counted from H₂ in the gas were on average 0.33 eV too low (21%), and its energies to free an H atom 0.48 eV too high (18%). Some of the measured barriers count from H₂ dissolved in the oxide, which could move that first error by 0.1 eV (6%) either way. Those are all in Si, SiGe, SiC or SiO₂, and no other material's, passivant's or step's energy was checked. r²SCAN's anharmonic X–H stretches were on average 2.6% from 12 measured ones, some of them on free surfaces. That failed our check, as it did no better between like cases than predicting no change. Against 10 measured levels of dangling bonds at Si and SiC under SiO₂, HSE06 was 0.58 eV off on average (28% of the gap). That failed our check, as it did no better between like cases than predicting no change. On Si its +1/0 levels were on average 0.31 eV too low (28%), and its 0/−1 levels 0.13 eV too high (12%). On SiC those of a C adatom over a second-layer C, which may not be the measured centre, were 2.01 eV too high (62%). Against 46 measured levels of main-group defects in bulk crystals, placed in the middle of such stacks' channels, HSE06 gave a value for 43, and was 0.13 eV off on average (7% of the gap). That missed our marks, but beat predicting no change between like cases. Against 24 measured levels of transition metals placed likewise, HSE06 was 0.18 eV off on average (13% of the gap). That passed our check. Against 9 measured levels in insulators, which are less surely assigned, HSE06 gave a value for 7, and was 0.54 eV off on average (8% of the insulator's calculated gap), mostly too low. That missed our marks, but beat predicting no change between like cases. Against 36 measured valence offsets at insulators, HSE06 was 0.73 eV off on average (36% of their size), mostly too low. That missed our marks, but beat predicting no change between like cases. HSE06's isotropic hyperfine couplings were a median of 22% from 9 measured ones. That missed our marks, but beat predicting no change between like cases. For Al₂O₃ on Si(001), the HSE06 barrier for holes from Si into amorphous Al₂O₃, as a mean over its interfaces, is 0.44 eV (14%) under the median of 4 laboratories' measurements, which span 0.8 eV. For Al₂O₃ on Si(001), the HSE06 barrier for electrons from the valence edge of Si into amorphous Al₂O₃, as a mean over its interfaces, is 0.74 eV (22%) under the median of 2 laboratories' measurements. On Al₂O₃ on Si(001): The disorder of so small a cell leaves a built-in field of about 0.7 V/nm in the film, in HSE06, which shifts its levels with depth."], "members": [{"member": "a dangling bond on Si, backed by three Si, at H108, 0.9 Å into the Si from interface 1, the upper (001) face of Si under Al₂O₃", "HSE06": -0.64, "HISS": -0.73, "r²SCAN": -0.59}, {"member": "a dangling bond on Si, backed by two Si and one O, at H120, 0.6 Å into the Si from interface 2, the lower (001) face of Si under Al₂O₃", "note": "At mid-gap HSE06 has the charge −1 when bare, and −1 with the passivant. Bare: In charge 0 the atoms ended in different forms in HSE06 and r²SCAN, so part of their difference is one of structure.", "HSE06": -0.58, "HISS": -0.61, "r²SCAN": -0.69}], "agreement": {"margin": 0.05, "all methods": {"on_each_member's_sign": {"agree": 2, "disagree": 0}, "on_each_pair's_order": {"agree": 0, "disagree": 1}}, "HISS against HSE06": {"on_each_member's_sign": {"agree": 2, "disagree": 0}, "on_each_pair's_order": {"agree": 1, "disagree": 0}, "mean_difference": -0.06, "mean_absolute_difference_as_percent_of_the_mean_size": 9.8, "mean_absolute_difference_in_changes_between_members_as_percent_of_their_mean_size": 100.0}, "r²SCAN against HSE06": {"on_each_member's_sign": {"agree": 2, "disagree": 0}, "on_each_pair's_order": {"agree": 0, "disagree": 1}, "mean_difference": -0.03, "mean_absolute_difference_as_percent_of_the_mean_size": 13.1, "mean_absolute_difference_in_changes_between_members_as_percent_of_their_mean_size": 266.7}}}]}